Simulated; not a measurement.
{"formula": "AgAu4Al", "space_group": "Cmmm", "property": "orbital make-up of the electronic states", "method": {"name": "r²SCAN, with Löwdin's projections of the states", "program": "our DFT code", "known_error": "In our tests on 61 crystals, our DFT code and VASP agreed within 0.05 eV on a centre and 1 point on a share nine times in ten, but another choice of orbitals often changes a share by 10 to 60% of itself, and typically moves a centre by 0.1 eV, or by 0.3 for an early metal's d and 0.7 for a metal's p."}, "notes": ["Our DFT code projects the states on free atoms' orbitals, made orthogonal by Löwdin's method, and our own script averages over energy, so counts and shares are approximate.", "A shell's centre is the mean energy of the middle 80% of its filled states, over all its element's atoms, and its marks are the means around their 10% and 90% points. Its count includes its share of the bonds, so a formally empty shell has one too.", "Energies are from the Fermi level, and states are counted down to −12 eV, or −17 for Al 3p. A shell may have gaps between its marks, so its centre is a mean and needn't be a level. Weight in a distant band can pull a mark far out, and the centre too.", "Densities of states are of both spins, and are converged to about 5%, except beside narrow peaks and in dips. Those at the Fermi level are averaged over about 0.1 eV, so beside a steep edge they take in its tail.", "These states are calculated without spin–orbit coupling, which would split Au 5d."], "caution": "Some of these results are doubtful; see the notes after them.", "structure": {"cell": {"a": 4.271, "b": 23.513, "c": 4.301}, "sites": [["Ag", "4i", 0, 0.2905, 0], ["Au", "2a", 0, 0, 0], ["Au", "2c", 0.5, 0, 0.5], ["Au", "4i", 0, 0.1251, 0], ["Au", "4j", 0, 0.2091, 0.5], ["Au", "4j", 0, 0.3741, 0.5], ["Al", "4j", 0, 0.0649, 0.5]], "relaxed_in": "r²SCAN", "starting_structure": "a calculated one from the Alexandria database"}, "values": {"filled_shells": {"Ag 4d": {"electrons_per_atom": 9.9, "centre_eV": -4.47, "lower_mark_eV": -6.1, "upper_mark_eV": -2.9}, "Au 5d": {"electrons_per_atom": 9.7, "centre_eV": -4.61, "lower_mark_eV": -6.3, "upper_mark_eV": -2.8}, "Al 3p": {"electrons_per_atom": 2.5, "centre_eV": -4.22, "lower_mark_eV": -7.7, "upper_mark_eV": -0.6}}, "states_at_the_fermi_level_per_eV_per_atom": 0.3, "mean_states_per_eV_per_atom_in_ranges_from_the_fermi_level": {"−1.5 to 0 eV": 0.31, "−0.3 to 0 eV": 0.3, "0 to 0.3 eV": 0.29, "0 to 1.5 eV": 0.26}, "shares_at_the_fermi_level_percent": {"Al 3p": 25, "Au 5d": 19, "Ag 4d": 3, "the rest": 54}, "states_at_the_fermi_level_per_eV_per_atom_of_its_element": {"Ag 4d": 0.046, "Au 5d": 0.083, "Al 3p": 0.45}}, "ground_state": {"method": "r²SCAN", "program": "our DFT code", "energy_above_hull_meV_per_atom": 23, "magnetic_order": "none"}, "notes_on_the_results": {"notes": ["Within 1.5 eV of the Fermi level the density of states, per eV and atom and averaged over about 0.1 eV, is highest (0.33) at −1.00 eV. Within 1.5 eV of the Fermi level it is lowest (0.24) at +0.65 eV.", "The rest of the states lies in shells that aren't named, such as most elements' outer s, or in no orbital, as between the atoms. At the Fermi level it is so large that the named shells are a poor description. Most metals' empty p shells aren't projected on, so their neighbours' counts and shares take in part of that weight."]}, "run_times": {"this_property": ["Our DFT code, r²SCAN single point with density of states (12 atoms, 648 k-points, 3,840-point k-mesh for the density of states): 2.0 min on 16 vCPUs (Intel Xeon)."]}}